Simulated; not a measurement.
{"material": "monolayer PtSe₂ on Cu(110)", "family": "contacts to monolayer semiconductors", "design": {"channel": "PtSe2", "contact": "Cu", "face": "(110)"}, "system": "monolayer PtSe₂ on Cu(110)", "channel": "PtSe₂", "contact": "Cu", "contact_structure": "fcc", "contact_face": "(110)", "method": "One unstrained sheet on a slab of the contact, relaxed in r²SCAN+rVV10 by our DFT code, with 0.1 eV of Gaussian smearing, from a structure that the learned potential PET-MAD had chosen and relaxed. The free sheet's HSE06 band edges, with spin–orbit shifts from r²SCAN in VASP, are placed by the electrostatic potential at the sheet's innermost atoms. The values are the cells' weighted mean.", "check_against_measurements": {"summary": "Against published spectra of 18 monolayers on clean conductors (such as those of Bruix et al.), hole barriers were 0.20 eV off (root mean square, and 0.64 at worst), and the change from one channel to another 0.13 eV off, while three monolayer transistors' electron barriers (Xing et al. and Liu et al.) were 0.16 to 0.63 eV under the calculated ones. The change from one contact to another is much less sure: in those spectra it was 0.23 eV off, no better than predicting no change (0.20), and in devices, mostly of thicker flakes that were calculated as one sheet, it was 0.34 eV off against 0.42, a gain that rests on one laboratory's series, with only 5 of 14 large calculated changes measured at half their size or more. One more measured contact gave no result, as its relaxation didn't settle. A later comparison, with one spectrum each of MoSSe, WSSe, PtTe₂, phosphorene, arsenene and PbI₂ (such as that of Sakano et al.), was worse: their hole barriers were 0.38 eV off (0.73 for phosphorene), and a change of channel 0.41 eV, against 0.73 for predicting none. Beyond those, only the dichalcogenides of Mo and W, PtSe₂, InSe and GaSe were compared. The other properties, the metallic compounds and most of the other contacts weren't.", "properties": {"electron barrier": {"bar": "missed, with an error of 0.23 eV in a change of contact in spectra, against 0.20 for predicting no change, though it met the bar in devices and, over all the spectra, for a change of channel", "least_change_taken_as_resolved": "0.45 eV"}, "hole barrier": {"bar": "missed, with an error of 0.23 eV in a change of contact in spectra, against 0.20 for predicting no change, though it met the bar in devices and, over all the spectra, for a change of channel", "least_change_taken_as_resolved": "0.45 eV"}}, "failed": {"a barrier's change between two contacts, against spectra": "an error in a change of 0.23 eV, against a bar of 0.40 and 0.20 for predicting no change, though it beat that against devices"}}, "limits": "This is an ideal, clean and static contact to an undoped sheet, unlike a metal that is evaporated straight onto one. The free sheet's edges are moved rigidly, which leaves out the contact's screening of the gap and the mixing of their states. Barriers read from transistors can be far lower. Only pure Fe, Co and Ni have spin, and no charge density wave is looked for, though a contact's free top layer can relax into one. The sheet can shift one thin slab's work function by up to about 0.3 eV.", "caution": "Some of these results are doubtful; see the notes after them.", "definitions": "The electron barrier is the sheet's conduction edge less the Fermi level, and the hole barrier the Fermi level less its valence edge. The spacing is between the two facing planes of atoms. The work of separation parts the two without letting either relax.", "free_sheet": {"structure": "1T", "lattice_A": [3.684, 3.684], "ionisation_energy_eV": 5.874, "electron_affinity_eV": 4.133}, "values": {"electron_barrier_eV": 0.88, "hole_barrier_eV": 0.861, "work_function_of_slab_underside_eV": 4.517, "vacuum_level_change_on_adding_sheet_eV": 0.344, "rigid_work_of_separation_J_per_m2": 1.277, "spacing_between_outer_planes_A": 2.076}, "cells": [{"contact_thickness": "7 planes", "contact_strains": [0.0347, 0.0138], "area_A2": 47.03, "weight": 0.5, "values": {"electron_barrier_eV": 0.91, "hole_barrier_eV": 0.831, "work_function_of_slab_underside_eV": 4.616, "vacuum_level_change_on_adding_sheet_eV": 0.292, "rigid_work_of_separation_J_per_m2": 1.205, "spacing_between_outer_planes_A": 2.093}, "largest_force_eV_per_A": 0.017, "structure_from_learned_potential": {"cell_A": [[3.684, 0.0, 0.0], [0.0, 12.763, 0.0], [0.0, 0.0, 26.146]], "symbols": ["Pt", "Se", "Se", "Pt", "Se", "Se", "Pt", "Se", "Se", "Pt", "Se", "Se", "Cu", "Cu", "Cu", "Cu", "Cu", "Cu", "Cu", "Cu", "Cu", "Cu", "Cu", "Cu", "Cu", "Cu", "Cu", "Cu", "Cu", "Cu", "Cu", "Cu", "Cu", "Cu", "Cu", "Cu", "Cu", "Cu", "Cu", "Cu", "Cu", "Cu", "Cu", "Cu", "Cu", "Cu", "Cu"], "positions_A": [[3.616, 12.457, 17.759], [3.615, 14.606, 19.046], [5.45, 13.493, 16.308], [5.456, 15.645, 17.693], [5.458, 17.774, 19.025], [7.301, 16.672, 16.34], [3.616, 18.843, 17.696], [3.615, 20.912, 19.118], [5.448, 19.995, 16.327], [5.456, 22.024, 17.821], [5.458, 24.19, 19.146], [7.3, 23.074, 16.513], [0.008, 0.046, 14.333], [-0.005, 2.569, 14.255], [-0.006, 5.09, 14.248], [0.006, 7.64, 14.32], [-0.006, 10.22, 14.204], [1.842, 11.504, 13.094], [1.844, 1.278, 13.1], [1.84, 3.831, 13.064], [1.843, 6.382, 13.099], [1.843, 8.928, 13.086], [3.684, 10.211, 11.85], [3.684, 12.763, 11.85], [3.684, 2.553, 11.85], [3.684, 5.105, 11.85], [3.684, 7.658, 11.85], [1.842, 8.934, 10.597], [1.842, 11.487, 10.597], [1.842, 1.276, 10.597], [1.842, 3.829, 10.597], [1.842, 6.382, 10.597], [3.684, 7.658, 9.398], [3.684, 10.211, 9.398], [3.684, 0.0, 9.398], [3.684, 2.553, 9.398], [3.684, 5.105, 9.398], [1.842, 6.382, 8.08], [1.842, 8.934, 8.08], [1.842, 11.487, 8.08], [1.842, 1.276, 8.08], [1.842, 3.829, 8.08], [0.0, 5.105, 7.0], [0.0, 7.658, 7.0], [0.0, 10.211, 7.0], [0.0, 0.0, 7.0], [0.0, 2.553, 7.0]]}, "structure_after_dft": {"cell_A": [[3.684, 0.0, 0.0], [0.0, 12.763, 0.0], [0.0, 0.0, 26.146]], "symbols": ["Pt", "Se", "Se", "Pt", "Se", "Se", "Pt", "Se", "Se", "Pt", "Se", "Se", "Cu", "Cu", "Cu", "Cu", "Cu", "Cu", "Cu", "Cu", "Cu", "Cu", "Cu", "Cu", "Cu", "Cu", "Cu", "Cu", "Cu", "Cu", "Cu", "Cu", "Cu", "Cu", "Cu", "Cu", "Cu", "Cu", "Cu", "Cu", "Cu", "Cu", "Cu", "Cu", "Cu", "Cu", "Cu"], "positions_A": [[3.546, 12.39, 17.774], [3.54, 14.541, 19.046], [5.372, 13.435, 16.332], [5.382, 15.585, 17.697], [5.393, 17.726, 18.994], [7.233, 16.588, 16.334], [3.548, 18.776, 17.658], [3.546, 20.835, 19.084], [5.37, 19.946, 16.304], [5.388, 21.966, 17.818], [5.394, 24.134, 19.153], [7.237, 23.018, 16.529], [0.022, 0.063, 14.347], [0.002, 2.572, 14.251], [0.004, 5.108, 14.268], [0.019, 7.654, 14.316], [0.002, 10.227, 14.228], [1.847, 11.512, 13.118], [1.851, 1.291, 13.109], [1.842, 3.847, 13.081], [1.85, 6.378, 13.112], [1.85, 8.929, 13.098], [3.684, 10.211, 11.863], [3.684, 12.763, 11.863], [3.684, 2.553, 11.863], [3.684, 5.105, 11.863], [3.684, 7.658, 11.863], [1.842, 8.934, 10.605], [1.842, 11.487, 10.605], [1.842, 1.276, 10.605], [1.842, 3.829, 10.605], [1.842, 6.382, 10.605], [3.684, 7.658, 9.409], [3.684, 10.211, 9.409], [3.684, 0.0, 9.409], [3.684, 2.553, 9.409], [3.684, 5.105, 9.409], [1.842, 6.382, 8.085], [1.842, 8.934, 8.085], [1.842, 11.487, 8.085], [1.842, 1.276, 8.085], [1.842, 3.829, 8.085], [0.0, 5.105, 7.008], [0.0, 7.658, 7.008], [0.0, 10.211, 7.008], [0.0, 0.0, 7.008], [0.0, 2.553, 7.008]]}}, {"contact_thickness": "8 planes", "contact_strains": [0.0347, 0.0138], "area_A2": 47.03, "weight": 0.5, "values": {"electron_barrier_eV": 0.851, "hole_barrier_eV": 0.891, "work_function_of_slab_underside_eV": 4.418, "vacuum_level_change_on_adding_sheet_eV": 0.395, "rigid_work_of_separation_J_per_m2": 1.35, "spacing_between_outer_planes_A": 2.059}, "largest_force_eV_per_A": 0.035, "structure_from_learned_potential": {"cell_A": [[3.684, 0.0, 0.0], [0.0, 12.763, 0.0], [0.0, 0.0, 27.386]], "symbols": ["Pt", "Se", "Se", "Pt", "Se", "Se", "Pt", "Se", "Se", "Pt", "Se", "Se", "Cu", "Cu", "Cu", "Cu", "Cu", "Cu", "Cu", "Cu", "Cu", "Cu", "Cu", "Cu", "Cu", "Cu", "Cu", "Cu", "Cu", "Cu", "Cu", "Cu", "Cu", "Cu", "Cu", "Cu", "Cu", "Cu", "Cu", "Cu", "Cu", "Cu", "Cu", "Cu", "Cu", "Cu", "Cu", "Cu", "Cu", "Cu", "Cu", "Cu"], "positions_A": [[3.633, 12.464, 19.0], [3.632, 14.607, 20.297], [5.467, 13.505, 17.551], [5.473, 15.651, 18.945], [5.475, 17.78, 20.277], [7.318, 16.676, 17.594], [3.634, 18.847, 18.944], [3.631, 20.918, 20.362], [5.466, 19.997, 17.572], [5.473, 22.03, 19.064], [5.474, 24.196, 20.386], [7.316, 23.08, 17.756], [0.007, 0.051, 15.582], [-0.004, 2.574, 15.501], [-0.005, 5.09, 15.495], [0.005, 7.639, 15.568], [-0.005, 10.222, 15.446], [1.841, 11.508, 14.338], [1.843, 1.28, 14.344], [1.84, 3.834, 14.306], [1.842, 6.384, 14.342], [1.842, 8.93, 14.33], [3.684, 10.211, 13.093], [3.684, 12.763, 13.093], [3.684, 2.553, 13.093], [3.684, 5.105, 13.093], [3.684, 7.658, 13.093], [1.842, 8.934, 11.849], [1.842, 11.487, 11.849], [1.842, 1.276, 11.849], [1.842, 3.829, 11.849], [1.842, 6.382, 11.849], [3.684, 7.658, 10.616], [3.684, 10.211, 10.616], [3.684, 0.0, 10.616], [3.684, 2.553, 10.616], [3.684, 5.105, 10.616], [1.842, 6.382, 9.395], [1.842, 8.934, 9.395], [1.842, 11.487, 9.395], [1.842, 1.276, 9.395], [1.842, 3.829, 9.395], [0.0, 5.105, 8.09], [0.0, 7.658, 8.09], [0.0, 10.211, 8.09], [0.0, 0.0, 8.09], [0.0, 2.553, 8.09], [1.842, 3.829, 7.0], [1.842, 6.382, 7.0], [1.842, 8.934, 7.0], [1.842, 11.487, 7.0], [1.842, 1.276, 7.0]]}, "structure_after_dft": {"cell_A": [[3.684, 0.0, 0.0], [0.0, 12.763, 0.0], [0.0, 0.0, 27.386]], "symbols": ["Pt", "Se", "Se", "Pt", "Se", "Se", "Pt", "Se", "Se", "Pt", "Se", "Se", "Cu", "Cu", "Cu", "Cu", "Cu", "Cu", "Cu", "Cu", "Cu", "Cu", "Cu", "Cu", "Cu", "Cu", "Cu", "Cu", "Cu", "Cu", "Cu", "Cu", "Cu", "Cu", "Cu", "Cu", "Cu", "Cu", "Cu", "Cu", "Cu", "Cu", "Cu", "Cu", "Cu", "Cu", "Cu", "Cu", "Cu", "Cu", "Cu", "Cu"], "positions_A": [[3.624, 12.418, 18.967], [3.622, 14.554, 20.252], [5.46, 13.48, 17.511], [5.464, 15.615, 18.921], [5.471, 17.758, 20.216], [7.31, 16.615, 17.557], [3.628, 18.8, 18.873], [3.626, 20.856, 20.281], [5.463, 19.969, 17.485], [5.468, 21.991, 19.019], [5.469, 24.161, 20.347], [7.312, 23.043, 17.732], [0.008, 0.076, 15.592], [0.001, 2.593, 15.481], [0.003, 5.119, 15.494], [0.005, 7.676, 15.553], [0.0, 10.237, 15.444], [1.844, 11.524, 14.365], [1.846, 1.299, 14.362], [1.842, 3.851, 14.326], [1.845, 6.392, 14.361], [1.845, 8.942, 14.34], [3.684, 10.211, 13.102], [3.684, 12.763, 13.102], [3.684, 2.553, 13.102], [3.684, 5.105, 13.102], [3.684, 7.658, 13.102], [1.842, 8.934, 11.868], [1.842, 11.487, 11.868], [1.842, 1.276, 11.868], [1.842, 3.829, 11.868], [1.842, 6.382, 11.868], [3.684, 7.658, 10.63], [3.684, 10.211, 10.63], [3.684, 0.0, 10.63], [3.684, 2.553, 10.63], [3.684, 5.105, 10.63], [1.842, 6.382, 9.415], [1.842, 8.934, 9.415], [1.842, 11.487, 9.415], [1.842, 1.276, 9.415], [1.842, 3.829, 9.415], [0.0, 5.105, 8.118], [0.0, 7.658, 8.118], [0.0, 10.211, 8.118], [0.0, 0.0, 8.118], [0.0, 2.553, 8.118], [1.842, 3.829, 7.03], [1.842, 6.382, 7.03], [1.842, 8.934, 7.03], [1.842, 11.487, 7.03], [1.842, 1.276, 7.03]]}}], "notes_on_the_results": {"notes": ["the sheet is chemically bound, by over 1 J/m², so mixed states may lie in its gap, and the barriers only say where the free sheet's edges would lie"]}, "run_times": ["starting structure from the learned potential PET-MAD, 2 runs (47 to 52 atoms): 47 to 59 s each on 16 vCPUs (AMD EPYC).", "r²SCAN+rVV10 relaxation in our DFT code, 2 runs (47 to 52 atoms): 468 to 777 s each on 16 vCPUs (AMD EPYC, Intel Xeon).", "r²SCAN+rVV10 single point in our DFT code, 2 runs (47 to 52 atoms): 166 to 299 s each on 16 vCPUs (AMD EPYC).", "r²SCAN+rVV10 single points on the whole and its two parts in our DFT code, 2 runs (47 to 52 atoms): 410 to 544 s each on 16 vCPUs (Intel Xeon)."]}